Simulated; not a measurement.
{"formula": "Y8CuAl2", "space_group": "C2/m", "property": "magnetic ordering temperature, exchange couplings and magnons", "method": {"name": "r²SCAN linear response, with a classical Monte Carlo", "program": "The DFT code and UppASD 6.0.2"}, "notes": ["The spins are turned slightly, with all the electrons free to relax, and the energy is mapped on E = −Σ J e·e over pairs of unit vectors, so a positive J favours parallel spins.", "The response is on a k-mesh of 360 points, with 122 empty bands and a smearing of 0.1 eV.", "The model leaves out anisotropy, which can hold a collinear order against a small gain.", "The Curie–Weiss temperature is much rougher than an ordering temperature, and can have the wrong sign where couplings compete.", "A coupling's neighbours are the number of such pairs that an atom of its first site has, on average.", "An element's sites are numbered as they come in the structure."], "caution": "Some of these results are doubtful; see the notes after them.", "values": {"curie_temperature_K": null, "mean_field_temperature_K": null, "curie_weiss_temperature_K": 38, "model_keeps_the_order": false, "magnon_bandwidth_meV": null, "mean_spins_with_what_they_induce_μB": {"Y1": 0.17, "Y2": 0.35, "Y3": 0.15}, "chief_couplings": [{"pair": "Y1–Y2", "distance_Å": 3.35, "neighbours": 1, "J_meV": 1.21}, {"pair": "Y2–Y3", "distance_Å": 3.35, "neighbours": 2, "J_meV": 1.37}, {"pair": "Y2–Y3", "distance_Å": 3.54, "neighbours": 1, "J_meV": 0.83}, {"pair": "Y1–Y1", "distance_Å": 3.62, "neighbours": 1, "J_meV": 0.37}, {"pair": "Y1–Y3", "distance_Å": 3.62, "neighbours": 1, "J_meV": 0.35}, {"pair": "Y1–Y3", "distance_Å": 3.64, "neighbours": 2, "J_meV": 0.57}, {"pair": "Y3–Y3", "distance_Å": 3.66, "neighbours": 2, "J_meV": 0.44}, {"pair": "Y2–Y2", "distance_Å": 4.35, "neighbours": 2, "J_meV": 3.09}, {"pair": "Y2–Y2", "distance_Å": 5.78, "neighbours": 1, "J_meV": 0.73}]}, "structure": {"cell": {"a": 18.598, "b": 5.039, "c": 6.688, "beta": 104.88}, "sites": [["Y", "4i", 0.0921, 0, 0.4564], ["Y", "4i", 0.1526, 0, 0.9729], ["Y", "4i", 0.2905, 0, 0.6943], ["Y", "4i", 0.4786, 0, 0.2172], ["Cu", "2a", 0, 0, 0], ["Al", "4i", 0.315, 0, 0.2557]], "relaxed_in": "r²SCAN", "starting_structure": "a calculated one from the Alexandria database"}, "ground_state": {"method": "r²SCAN", "program": "dft", "energy_above_hull_meV_per_atom": 54, "magnetic_order": "ferromagnetic", "kind_of_order_is_decided_in_this_method": false}, "notes_on_the_results": {"notes": ["No d or f shell in it has a moment of over 0.25 μB, so the model takes the atoms with the largest moments for its spins. Such moments needn't act as rigid spins, so its temperatures may be far off.", "In this calculation it is a metal.", "All of one atom's couplings add up to: Y1 +4.67, Y2 +14.1, Y3 +6.61 meV. The model fades them out between 7 and 14 Å, and each sum is of the faded ones, though the chief couplings are given whole.", "Cooled in UppASD, the model ends in a spiral or canted state, 0.09 meV per spin below this order. That gain is 2.1% of the cooled state's energy. In that state the Y1–Y2 pairs at 4.72 Å that are parallel in this order have a mean cosine of −0.41, and the Y2–Y2 pairs at 5.78 Å that are parallel in this order have a mean cosine of −0.52.", "In a classical Monte Carlo (UppASD) the cooled state orders at 20 K, against 41 K in mean field. Since that state isn't the collinear order that was calculated, neither of its temperatures is given as a value. Couplings from small turns may not hold so far from the calculated order, so they suggest only that turning some spins would lower it. Moments this small change their size as they turn, which the model leaves out, so the temperatures may be wrong by a factor of two or more.", "The remaining notes are on the crystal's structure and ground state.", "The magnetic order is undecided, since the lowest states are too close to rank with confidence. DFT often gives a metal weak moments that the real one lacks, so this one's may not be real."]}, "run_times": {"this_property": ["r²SCAN single point (11 atoms, 48 k-points, spin-polarised, light settings): 23 s on 4 vCPUs (AMD EPYC).", "r²SCAN single point with exchange couplings (11 atoms, 360 k-points, spin-polarised): 83 min on 16 vCPUs (AMD EPYC).", "UppASD, classical Heisenberg Monte Carlo temperature scan with the model's ground state (6 spins and 685 couplings per cell, supercells of some thousands of spins): 1.9 min on 16 vCPUs (AMD EPYC).", "Together these used 23 vCPU-hours."]}}